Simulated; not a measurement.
{"formula": "La2Mg4CoIr", "space_group": "Amm2", "property": "plasma frequency and Fermi velocity", "method": {"name": "r²SCAN", "program": "The DFT code and BoltzTraP2 26.3.1", "known_error": "In our tests on 28 metals, its plasma frequencies missed the measured ones by 13% in the median and were mostly too high, most of all in the magnets Fe and FeSn, at 1.7 and 2.6 times the measured."}, "notes": ["BoltzTraP2 interpolated the bands from 740 irreducible k-points. The sums over the Fermi surface are at 300 K, without spin–orbit coupling. The plasma frequency is Drude's, unscreened. All electrons are taken to have one mean free path λ, which isn't calculated. Correlations that make electrons heavier are left out.", "These are the figures of the magnetic order that is given, and can change much with that order.", "The remaining notes are on the crystal's structure and ground state.", "r²SCAN puts the magnetic metals Cr, Fe and Co too low in energy beside many of their compounds, so one that has been made can seem unstable, most of all where that element is among its competing phases.", "r²SCAN can give a metal moments that are too large, or that the real one lacks, and can choose the wrong order."], "caution": "The crystal's structure or ground state is in some doubt; see the notes after the results.", "structure": {"cell": {"a": 8.594, "b": 4.158, "c": 10.333}, "sites": [["La", "2a", 0, 0, 0], ["La", "2b", 0.5, 0, 0.1219], ["Mg", "4c", 0.1978, 0, 0.7161], ["Mg", "4c", 0.3075, 0, 0.4012], ["Co", "2a", 0, 0, 0.2847], ["Ir", "2b", 0.5, 0, 0.8302]], "relaxed_in": "r²SCAN", "starting_structure": "a calculated one from the Open Quantum Materials Database"}, "values": {"plasma_frequency_eV": 2.4, "rms_fermi_velocity_1e5_m_per_s": 3.09, "resistivity_times_mean_free_path_1e-16_ohm_m2": 29.7, "lowest_plasma_frequency_eV": 1.83, "highest_plasma_frequency_eV": 3.14, "resistivity_times_mean_free_path_along_best_axis_1e-16_ohm_m2": 19.1, "resistivity_times_mean_free_path_along_worst_axis_1e-16_ohm_m2": 45.2}, "ground_state": {"method": "r²SCAN", "program": "dft", "energy_above_hull_meV_per_atom": 67, "magnetic_order": "antiferromagnetic", "kind_of_order_is_decided_in_this_method": false}, "notes_on_the_results": {"notes": ["The plasma frequency is 3.14 eV along b, 2.04 along c and 1.83 along a, with a root mean square of 2.40. On their own k-mesh, these sums have 0.54 states per eV and atom at the Fermi level.", "The resistivity times λ is 19.1 × 10⁻¹⁶ Ω m² along b, 37.6 along c and 45.2 along a, with a harmonic mean of 29.7.", "The remaining notes are on the crystal's structure and ground state.", "The magnetic order is undecided, since the lowest states are too close to rank with confidence."]}, "run_times": {"this_property": ["r²SCAN single point with band energies, 8 runs (16 atoms, 288 k-points, spin-polarised): from 72 s (bands at 114 k-points) to 4.0 min (bands at 320 k-points) on 16 vCPUs (AMD EPYC), summing to 21 min.", "BoltzTraP2, band interpolation and Boltzmann transport, 4 runs (16 atoms, 20 bands): from 4 s (54 irreducible k-points) to 7 s (740 irreducible k-points) on 4 vCPUs (Intel Xeon), summing to 21 s.", "Together these used 5.7 vCPU-hours."]}}